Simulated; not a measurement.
{"fragment": "HCHO", "formula": "CH2O", "covered_by": "PF3*, 3 in the cell, or 2.9 a nm²", "face": "Ir(111)", "about": "Part of a network of reactions for the thermal atomic layer deposition of Ir on itself. The slab was cut from the crystal at rev-vdW-DF2's lattice (a = 3.859 Å), and is 11.1 Å thick, with its lowest 67% of atoms held. In rev-vdW-DF2's tests of this slab with Cl, CO and an adatom, a finer k-mesh than the energies' moved an energy of adsorption by up to 0.02 eV (1.0%), a wider cell (where the site was the same) by 0.05 eV (2.3%), and more held layers by 0.06 eV (2.9%), where the percentages are of those energies' mean size.", "method": "Plane-wave PAW DFT in our DFT code. rev-vdW-DF2 made the structures and vibrations, from starts that learned potentials proposed, and r²SCAN+rVV10, optB88-vdW and RPBE are single points on those structures. optB88-vdW is close kin to rev-vdW-DF2, so their agreement shows little. RPBE has no dispersion, so it binds large fragments too weakly, to the slab and to each other. A star marks what is adsorbed. Energies are electronic, with no zero-point energy unless they say so. PET-MAD ran with D3 dispersion. The slab is Ir96, with its lowest 64 atoms held, in a cell of 1.03 nm² by 27.5 Å, with a dipole correction. Its k-mesh is 2×2 shifted for structures and 3×3 shifted for energies, which are extrapolated from a Gaussian smearing of 0.2 eV. Each energy had a search for lower electronic states. rev-vdW-DF2's also tested for a magnet, and the other methods have spin only where it found one. In a bond or a structure the slab's atoms are marked (s) and the layer's (l), and z is from the slab's highest atom under the layer alone. Atoms count as bonded within 1.22 times the sum of their covalent radii plus 0.1 Å, and hollows of different stacking aren't told apart. Wavenumbers are with the slab held still, so by the reduced mass the stretch of a bond to one of its atoms is too low, by up to about half where that atom is much the lighter. The layer is held still too, so the stretch of a heavy atom's bond to one of its light atoms can be several times too low. The layer's copies are spectators, and whatever the equation names is added to them. Every structure has that same count, which stay whole on the slab but are arranged anew, and its energy is taken against the layer alone, as its own search arranged it, which needn't be the lowest way. What is added can squeeze the spectators into the rest of a small cell, which can cost more than on a wide face at this coverage. Only a metal atom that is added, bare or in a complex, may bond to spectators, and not if one of its ligands is their like. Any other bond to one counts as another species, and so as another step. Whether such a layer would form, or last at a process's temperature, isn't tested here.", "the_layer_alone_in_rev-vdW-DF2": {"copies_by_their_bonds": {"P to 1 Ir": 3}}, "known_errors": ["Against 9 binding energies of H, O and small molecules on Ru, Rh and Ir, derived from measurements, the mean absolute error was 0.33 eV (29% of the mean size) in rev-vdW-DF2, 0.49 (43%) in r²SCAN+rVV10, 0.33 (29%) in optB88-vdW and 0.29 (25%) in RPBE. In rev-vdW-DF2, all of them were too strong. RPBE's error is mostly that of NH₃ and two alkanes, which it binds too weakly or not at all. In rev-vdW-DF2, 7 differences between them of over 0.2 eV (0.61 on average) were 25% off, and 100% had the right sign. So rev-vdW-DF2 missed our pass mark (0.2 eV and 25%, with differences under 50% off and 85% right in sign). Trends between faces are barely tested. No measured case had a halogen, a precursor or a large ligand, or was on Mo or a compound.", "That check is of clean faces. Among spectators only two values were checked, water's binding among O on Ru and CO's barrier to burning among O on Rh (with 0.44 of a layer, against the measured 0.5), and the mean absolute error was 0.18 eV (20% of the mean size) in rev-vdW-DF2, 0.33 (37%) in r²SCAN+rVV10, 0.18 (21%) in optB88-vdW and 0.27 (30%) in RPBE. These are too few for a pass.", "A lower arrangement may exist. A fragment that is no step's reactant has seldom had such a start.", "Of 161 random states and tops on covered faces, a search twice as long from another seed found one lower by over 0.1 eV for 29 (18%), by 1.12 eV at most, and only a higher one for 25. It found one for 1 of the 2 that had none.", "In 14 random cases with no spin in the narrower cells, VASP's r²SCAN+rVV10 gave the saddles' heights over their two ends within 0.008 eV of this program's on average (1.0% of their mean size), and 0.04 eV at worst."], "search": "The learned potential PET-MAD relaxed 72 starts, and then 32 changes to the lowest. Some were set aside, as it broke up (4 starts). Another learned potential relaxed the lowest again. DFT relaxed 5 of the proposed structures.", "reaction": "HCHO(g) → HCHO*", "its_energy_eV": {"covered": {"rev-vdW-DF2": -1.07, "r²SCAN+rVV10": -1.3, "optB88-vdW": -1.07, "RPBE": -0.24, "range": "1.06 eV, 115% of their mean size (0.23 eV without RPBE)", "signs": "agree"}, "clean": {"rev-vdW-DF2": -1.08, "r²SCAN+rVV10": -1.33, "optB88-vdW": -1.03, "RPBE": -0.27}}, "rise_from_the_clean_face_eV": {"rev-vdW-DF2": 0.0, "r²SCAN+rVV10": 0.03, "optB88-vdW": -0.04, "RPBE": 0.03, "range": "0.07 eV, of values near zero (0.07 eV without RPBE)", "signs": "too near zero to tell"}, "in_rev-vdW-DF2": {"bonded": "C to 1 Ir; O to 2 Ir", "bonded_on_the_clean_face": "C to 1 Ir; O to 2 Ir", "bonds_to_the_slab_Å": {"C1–Ir(s)": [2.1], "O4–Ir(s)": [2.17, 2.2]}, "own_bonds_Å": {"C1–H2": 1.1, "C1–H3": 1.1, "C1–O4": 1.42}, "bader_charge_e": -0.45, "bader_charges_e": {"C1": 0.35, "H2": 0.04, "H3": 0.04, "O4": -0.89}, "work_function_eV": {"the_layer_alone": 5.55, "with_it": 5.38}, "wavenumbers_cm-1": "157 234 283 391 547 737 881 1125 1133 1404 2921 2997", "to_the_nearest_spectators_Å": ["O4–F(l) 3.16", "H3–F(l) 3.24", "O4–P(l) 3.80"], "structure_Å": "C1 0.00 0.00 1.80; H2 0.92 -0.26 2.35; H3 -0.91 -0.29 2.34; O4 -0.02 1.39 1.52; Ir(s) 0.01 -0.79 -0.15; Ir(s) -1.34 1.62 -0.19; Ir(s) 1.34 1.63 -0.20; F(l) 2.48 2.70 2.95; F(l) -4.06 -0.77 2.92; P(l) -2.71 3.99 2.15"}, "doubts": ["Some of these results are doubtful; see the notes after them."], "notes_on_the_results": {"doubts": ["In rev-vdW-DF2 1 of 3 starts of HCHO* on the clean face didn't stay as they were. The lowest of those became HCO* + H*, 0.55 eV below the given state, which may be short-lived."]}, "run_times": ["a search for a fragment's layers with the learned potential PET-MAD (128 atoms): 2,328 s on 16 vCPUs (AMD EPYC).", "anneals by molecular dynamics, and relaxations with a learned potential, and not DFT (108 atoms): 124 s on one shared H100.", "relaxations with a learned potential, and not DFT, 2 runs (108 to 112 atoms): 2 to 7 s each on one shared H100.", "rev-vdW-DF2 relaxation of a slab in our DFT code, 10 runs (108 to 112 atoms): 72 to 236 s each on 16 vCPUs (AMD EPYC, Intel Xeon).", "rev-vdW-DF2 single point on a slab in our DFT code, with a search for lower electronic states, 4 runs (108 to 112 atoms): 36 to 580 s each on 16 vCPUs (AMD EPYC).", "a search for a fragment's poses with the learned potential PET-MAD (100 atoms): 155 s on 16 vCPUs (AMD EPYC).", "a search for a fragment's poses among spectators with the learned potential PET-MAD (112 atoms): 968 s on 16 vCPUs (Intel Xeon).", "r²SCAN+rVV10 single point on a slab in our DFT code, with a search for lower electronic states, 2 runs (108 to 112 atoms): 253 to 383 s each on 16 vCPUs (AMD EPYC, Intel Xeon).", "optB88-vdW single point on a slab in our DFT code, with a search for lower electronic states, 2 runs (108 to 112 atoms): 64 to 105 s each on 16 vCPUs (AMD EPYC, Intel Xeon).", "RPBE single point on a slab in our DFT code, with a search for lower electronic states, 2 runs (108 to 112 atoms): 71 to 76 s each on 16 vCPUs (AMD EPYC).", "rev-vdW-DF2 force constants of an adsorbate by finite differences in our DFT code (112 atoms): 805 s on 16 vCPUs (Intel Xeon)."]}